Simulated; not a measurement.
{"step": "CH3N* → CH3* + N*", "face": "TaSi₂(10-12)", "about": "Part of a network of reactions for the thermal atomic layer deposition of TaSi2 on itself. The slab was cut from the crystal at rev-vdW-DF2's lattice (a = 4.800, c = 6.586 Å), and is 7.6 Å thick, with its lowest 52% of atoms held and Si outermost. In rev-vdW-DF2 it had the lowest surface energy of 24 endings of 6 low-index faces that aren't polar, each in its smallest cell, at chemical potentials midway between those of the film's equilibria with its two neighbouring solids. In rev-vdW-DF2's tests of this slab with Cl, CO and an adatom, a finer k-mesh than the energies' moved an energy of adsorption by up to 0.009 eV (0.6%), a wider cell (where the site was the same) by 0.01 eV (0.7%), and more held layers by 0.06 eV (3.8%), where the percentages are of those energies' mean size.", "method": "Plane-wave PAW DFT in our DFT code. rev-vdW-DF2 made the structures and vibrations, from starts that learned potentials proposed, and r²SCAN+rVV10, optB88-vdW and RPBE are single points on those structures. optB88-vdW is close kin to rev-vdW-DF2, so their agreement shows little, and RPBE has no dispersion, so it binds large fragments too weakly. A star marks what is adsorbed. Each fragment is alone in its cell on a clean face, where a film that grows is crowded and rough. Energies are electronic, with no zero-point energy unless they say so. The slab is Ta27Si60, with its lowest 45 atoms held, in a cell of 1.53 nm² by 22.5 Å, with a dipole correction. Its k-mesh is 2×2 shifted for structures and 3×3 shifted for energies, which are extrapolated from a Gaussian smearing of 0.2 eV. Each energy had a search for lower electronic states. rev-vdW-DF2's also tested for a magnet, and the other methods have spin only where it found one. Wavenumbers are with the slab held still, so by the reduced mass the stretch of a bond to one of its atoms is too low, by up to about half where that atom is much the lighter. Reactants and products are each at their lowest found, and apart, from runs that aren't among those timed here. Atoms count as bonded within 1.22 times the sum of their covalent radii plus 0.1 Å, and hollows of different stacking aren't told apart.", "search": "The learned potential PET-MAD began 18 scans and 40 guesses with the bonds half made, and refined the lowest, which it also tried at 24 other places. Another learned potential climbed from 32 copies of the lowest tops. DFT tried 3 of the lowest paths, and a lower one may exist. Moves between sites and conformers are taken to be faster than the step. One calculator jumped between all these structures, which is the likely cause of any warning on its trajectory's energy.", "known_errors": ["Against 15 barriers of small molecules on Ru, Rh, Ir and NiAl, derived from measurements (three are those of functionals that match molecular beams, one of them RPBE), the mean absolute error was 0.41 eV (46% of the mean size) in rev-vdW-DF2, 0.50 (55%) in r²SCAN+rVV10, 0.35 (39%) in optB88-vdW and 0.16 (18%) in RPBE. On average rev-vdW-DF2 put the 7 from the gas 0.56 eV (77%) too low, the 5 splittings on the surface 0.29 eV (31%) too low and the 3 recombinations 0.28 eV (22%) too high. In rev-vdW-DF2, 29 differences between them of over 0.2 eV (0.87 on average) were 58% off, and 86% had the right sign. So rev-vdW-DF2 missed our pass mark (0.2 eV and 25%, with differences under 50% off and 85% right in sign). RPBE met it. Trends between faces are barely tested. No measured case had a halogen, a precursor or a large ligand, or was on Mo or a silicide.", "A random 162 steps were searched again on PET-MAD alone, about three times as hard and from another seed. In rev-vdW-DF2 its top was over 0.1 eV lower (about 14% of a typical barrier) in 24, and that much higher in 11. Only 10 of the lower ones were converged saddles that lead to the products, and those were at most 0.5 eV lower.", "As a test of the program alone, VASP made r²SCAN+rVV10 single points on the same structures for 1099 steps of smaller fragments without spin. Its barriers differed from our DFT code's by a mean 0.004 eV (0.6% of their mean size), and by at most 0.03."], "outcome": "The top is a saddle that was converged on DFT's forces, with a negative curvature along its mode. DFT relaxations from its two sides gave the structures before and after it. Those could stop at 0.05 eV/Å, so either may be a shelf and no true minimum.", "top_above_the_reactants_eV": {"rev-vdW-DF2": 1.82, "r²SCAN+rVV10": 1.94, "optB88-vdW": 1.79, "RPBE": 1.76, "range": "0.18 eV, 10% of their mean size (0.15 eV without RPBE)"}, "reaction_energy_eV": {"rev-vdW-DF2": -0.28, "r²SCAN+rVV10": -0.41, "optB88-vdW": -0.28, "RPBE": -0.27, "range": "0.14 eV, 45% of their mean size (0.13 eV without RPBE)", "signs": "agree"}, "rates": {"about": "By transition-state theory, at kT/h over the highest in free energy of the top and the two sides, with no tunnelling, diffusion or count of equivalent paths. Where two fragments meet, a constant is per site, and is to be multiplied by both coverages. The adsorbate's atoms vibrate harmonically on a rigid slab, with imaginary modes and those under 50 cm⁻¹ raised to that, which understates the entropy of what is loosely bound.", "°C": [200, 300, 400], "forward": {"rev-vdW-DF2_zero_point_change_to_the_top_eV": -0.12, "rev-vdW-DF2_prefactor_over_the_top_at_300_°C_per_s": "3.1e+13", "log10_rate_constant_per_s": {"rev-vdW-DF2": [-4.7, -1.5, 0.8], "r²SCAN+rVV10": [-6.0, -2.5, 0.0], "optB88-vdW": [-4.5, -1.2, 1.0], "RPBE": [-4.1, -0.9, 1.3], "range": [1.9, 1.6, 1.3], "range_without_RPBE": [1.5, 1.3, 1.0]}}, "backward": {"rev-vdW-DF2_zero_point_change_to_the_top_eV": -0.03, "rev-vdW-DF2_prefactor_over_the_top_at_300_°C_per_s": "2.9e+13", "log10_rate_constant_per_s": {"rev-vdW-DF2": [-8.6, -4.7, -2.0], "r²SCAN+rVV10": [-11.3, -6.9, -3.9], "optB88-vdW": [-8.3, -4.5, -1.7], "RPBE": [-7.9, -4.1, -1.4], "range": [3.4, 2.8, 2.5], "range_without_RPBE": [3.0, 2.4, 2.2]}}}, "in_rev-vdW-DF2": {"apart": {"CH3N*": "N to 1 Si and 2 Ta", "CH3*": "C to 1 Si and 1 Ta; H to 1 Ta", "N*": "N to 1 Si and 2 Ta"}, "along_the_path": {"before": {"eV_against_the_top_on_the_structures_mesh": -1.8, "parting_C1–N5_Å": 1.49, "bonded": "N to 1 Si and 2 Ta"}, "top": {"eV_against_the_top_on_the_structures_mesh": 0.0, "parting_C1–N5_Å": 2.08, "bonded": "C to 1 Si; N to 1 Si and 2 Ta"}, "after": {"eV_against_the_top_on_the_structures_mesh": -2.23, "parting_C1–N5_Å": 2.95, "bonded": "C to 1 Si; N to 1 Si and 2 Ta"}}, "at_the_top": {"bonds_to_the_slab_Å": {"C1–Si(s)": [2.33], "N5–Si(s)": [1.76], "N5–Ta(s)": [2.05, 2.15]}, "own_bonds_Å": {"C1–H2": 1.09, "C1–H3": 1.09, "C1–H4": 1.1}, "bader_charge_e": -1.52, "bader_charges_e": {"C1": -0.14, "H2": 0.06, "H3": 0.07, "H4": 0.05, "N5": -1.56}, "work_function_eV": {"clean": 4.94, "with_it": 4.68}, "d_band_centre_of_the_bonded_atoms_when_clean_eV": 0.59, "largest_move_of_a_slab_atom_Å": 0.8, "wavenumbers_cm-1": "630i 95 135 234 262 368 631 692 755 1067 1346 1393 2958 3084 3116", "structure_Å": "C1 0.00 0.00 1.81; H2 0.58 -0.85 2.18; H3 0.53 0.95 1.89; H4 -1.03 0.07 2.18; N5 0.46 0.14 -0.21; Si(s) -0.82 -1.06 -0.10; Ta(s) -0.69 1.34 -1.57; Ta(s) 2.27 0.21 -1.17"}}, "notes_on_the_results": {"doubts": ["N* moves an atom of the slab by 0.77 Å, so it doesn't simply lie on the face as that was cut.", "The top moves an atom of the slab by 0.8 Å, so it doesn't simply lie on the face as that was cut."]}, "run_times": ["a search for a fragment's poses with the learned potential PET-MAD (92 atoms): 155 s on 16 vCPUs (AMD EPYC).", "a search for a step's saddles with the learned potential PET-MAD (92 atoms): 839 s on 16 vCPUs (AMD EPYC).", "rev-vdW-DF2 search for a saddle and its ends in our DFT code, with the learned potential PET-MAD choosing the steps, 2 runs (92 atoms): 470 to 694 s each on 16 vCPUs (AMD EPYC).", "rev-vdW-DF2 relaxation of a slab in our DFT code (87 atoms): 36 s on 16 vCPUs (AMD EPYC).", "rev-vdW-DF2 single point on a slab in our DFT code, with a search for lower electronic states, 3 runs (87 to 92 atoms): 24 to 660 s each on 16 vCPUs (AMD EPYC, Intel Xeon).", "r²SCAN+rVV10 single point on a slab in our DFT code, with a search for lower electronic states, 2 runs (87 to 92 atoms): 109 to 484 s each on 16 vCPUs (AMD EPYC, Intel Xeon).", "optB88-vdW single point on a slab in our DFT code, with a search for lower electronic states, 2 runs (87 to 92 atoms): 45 to 63 s each on 16 vCPUs (AMD EPYC).", "RPBE single point on a slab in our DFT code, with a search for lower electronic states, 2 runs (87 to 92 atoms): 39 to 251 s each on 16 vCPUs (AMD EPYC, Intel Xeon).", "searches for saddles and their ends with a learned potential, and not DFT (92 atoms): 26 s on one shared H100.", "rev-vdW-DF2 force constants of an adsorbate by finite differences in our DFT code (92 atoms): 637 s on 16 vCPUs (AMD EPYC)."]}